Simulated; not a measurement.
{"material": "amorphous As₂₀In₁₈Se₆₂", "nominal_atomic_percent": {"As": 20.0, "In": 18.0, "Se": 62.0}, "how_its_cells_were_made": "A learned potential (a NEP) cooled 6 melts of about 100 atoms (starting temperature 1200 K) at 0.7 to 2.1 K/ps, under 0.3 GPa, and another, PET-MAD, annealed them. VASP, in r²SCAN+rVV10 without spin, then relaxed each glass's atoms and volume at 0 K. The melts were cooled under a load, which was chosen to bring six trial glasses near their measured densities. So fast a quench leaves more disorder than a real glass has, and the composition may really crystallise or unmix.", "cell": "Number 1 of 6. One cell's values scatter about the glass's.", "atoms_in_the_cell": {"As": 20, "In": 18, "Se": 62}, "structure": {"method": "A learned potential's quench, last relaxed in r²SCAN+rVV10 by our DFT code.", "cubic_cell_side_angstrom": 14.249, "positions_angstrom": {"As": [[13.54, 7.37, 3.88], [3.57, 10.64, 12.54], [2.48, 3.22, 10.89], [2.66, 1.84, 4.05], [13.16, 1.4, 7.96], [9.46, 3.12, 8.52], [11.79, 0.0, 4.2], [13.59, 1.5, 11.71], [5.61, 3.1, 2.85], [10.82, 13.23, 7.68], [9.63, 7.65, 5.16], [1.97, 9.22, 5.26], [6.64, 8.02, 11.95], [6.9, 14.14, 13.38], [6.74, 10.07, 13.43], [11.86, 5.91, 7.32], [1.75, 8.95, 10.24], [5.8, 7.63, 3.03], [4.5, 11.96, 6.2], [11.85, 6.6, 0.71]], "In": [[12.89, 4.68, 10.42], [8.5, 4.72, 1.53], [3.79, 0.21, 9.43], [10.95, 13.32, 13.82], [10.45, 9.66, 14.2], [8.44, 1.23, 2.08], [0.97, 12.43, 10.93], [8.19, 10.95, 6.23], [0.05, 9.94, 13.6], [11.21, 3.15, 13.84], [0.67, 12.46, 6.1], [2.94, 5.51, 4.03], [13.33, 3.1, 3.82], [7.25, 14.06, 8.09], [4.05, 6.35, 10.12], [8.12, 6.54, 8.87], [8.95, 11.33, 10.04], [6.0, 3.28, 9.72]], "Se": [[11.4, 2.66, 11.24], [7.28, 2.01, 4.2], [1.15, 9.37, 1.72], [7.43, 2.48, 7.47], [8.71, 8.39, 10.82], [4.71, 10.17, 0.38], [4.07, 6.48, 1.88], [13.88, 10.01, 10.76], [8.53, 4.29, 10.47], [14.19, 3.53, 8.44], [1.88, 12.15, 13.43], [4.17, 1.23, 2.29], [3.46, 2.76, 8.72], [2.74, 12.13, 4.53], [13.7, 0.65, 2.99], [12.97, 11.88, 0.74], [11.67, 10.43, 2.11], [6.17, 0.64, 10.5], [9.05, 13.51, 6.01], [11.6, 6.72, 9.55], [4.5, 4.38, 11.85], [12.13, 5.43, 3.86], [2.31, 8.53, 12.59], [0.5, 7.12, 1.74], [2.92, 12.05, 9.35], [7.13, 13.08, 1.36], [6.79, 11.42, 8.54], [0.99, 0.56, 7.19], [12.5, 12.22, 5.15], [10.47, 2.96, 2.13], [9.54, 5.03, 6.93], [3.98, 8.72, 6.55], [9.46, 12.99, 1.95], [2.56, 1.06, 11.84], [10.66, 10.86, 8.04], [6.82, 2.9, 0.61], [12.95, 0.97, 13.98], [11.71, 8.11, 6.4], [6.72, 12.12, 11.97], [8.08, 9.49, 1.02], [5.71, 5.56, 8.27], [8.0, 8.29, 6.83], [9.57, 14.01, 9.62], [11.87, 2.0, 5.86], [12.29, 8.03, 13.11], [13.01, 13.7, 10.65], [4.86, 0.08, 6.76], [13.37, 4.72, 0.12], [6.16, 11.46, 4.58], [4.0, 3.44, 5.29], [0.66, 9.98, 7.08], [1.05, 6.74, 5.49], [10.65, 11.27, 12.16], [5.1, 8.76, 10.31], [9.43, 9.71, 4.04], [9.82, 5.62, 13.71], [1.46, 6.61, 9.64], [9.07, 0.77, 12.96], [1.44, 3.61, 2.79], [5.0, 7.01, 5.31], [0.21, 5.45, 12.39], [7.44, 5.87, 3.59]]}}, "density": {"method": "The volume that VASP's r²SCAN+rVV10 gave after the learned potential's quench.", "known_error": "It was about 4% under the measured density in 32 chalcogenide glasses and films.", "g_per_cm3": 4.86}, "thermal_conductivity": {"method": "Calculated by the harmonic theory of Allen and Feldman, in r²SCAN+rVV10 without spin, by our plane-wave PAW DFT code. That relaxed the cell's atoms again at its volume, to 0.003 eV/Å, and found its force constants by perturbation theory, at 300 eV and Γ. They were interpolated to 4×4×4 wavevectors, with the long-ranged forces of the Born charges. A mode's diffusivity sums its couplings to the others by the heat flux, and we gave that sum's delta function a Gaussian's standard deviation of 0.4 meV, which is four spacings of the lower half of the modes. The modes have Bose–Einstein statistics, and the structure is frozen at every temperature. Anharmonicity, the long free paths of sound waves, any electrons' heat and a film's interfaces are left out.", "known_error": "It usually reads low, and it failed its check on changes. For about 35 chalcogenide glasses and films at room temperature, it gave a median of about 0.75 of the measured value, and 0.6 to 1.15 for eight in ten. Most bulk selenides read about 0.7, as did Ge₂Sb₂Te₅, the best-measured film, while one laboratory's films and two Te-rich glasses mostly read high. It followed the changes among bulk Ge–Ga–Se glasses, but among like tellurides it did worse than assuming none. Other temperatures are unchecked, and many such glasses soften or crystallise below 600 K.", "cautions": ["Some of these results are doubtful; see the notes after them."], "at_300_k_w_per_m_k": 0.175, "along_x_y_and_z_at_300_k_w_per_m_k": [0.19, 0.206, 0.13], "by_temperature_w_per_m_k": {"100 K": 0.156, "150 K": 0.167, "200 K": 0.172, "250 K": 0.174, "300 K": 0.175, "400 K": 0.176, "500 K": 0.177, "600 K": 0.177}, "notes_on_the_results": {"cautions": ["In this cell, some interpolated modes away from Γ are imaginary, and are left out."]}}, "dielectric_response": {"method": "Perturbation theory in r²SCAN+rVV10 by our DFT code, on one shifted k-point, with the ions' part from the harmonic modes at Γ. One soft mode can dominate that part in a cell.", "known_error": "These weren't checked against measurements, and defect levels in a quenched cell's gap can inflate them. In 99 chalcogenide cells the electronic constant was a median 6% above that of a method in VASP, and the static one 9%.", "electronic_dielectric_constant": 8.53, "static_dielectric_constant": 26.0, "mean_born_charges_e": {"As": 1.98, "In": 3.11, "Se": -1.54}}, "notes_on_the_results": {"remarks": ["3 of the 6 melts showed Bragg peaks at first, and ended amorphous only when cooled again, faster."]}, "run_times": ["r²SCAN+rVV10 relaxation, perturbation theory with a field and Allen–Feldman sums in our DFT code (100 atoms): 980 s on 16 vCPUs (AMD EPYC)."]}